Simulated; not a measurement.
{"formula": "MnCu4Zn15", "space_group": "P4/mmm", "property": "electric field gradients and quadrupole couplings", "method": {"name": "r²SCAN", "program": "dft", "known_error": "In our tests on 74 crystals, none a known magnet or with a U, 83 quadrupole couplings lay typically 10% from the measured ones, but small ones can be far off, and in four salts with nearly degenerate d orbitals Fe's Mössbauer splittings were mostly 1.6 to 3 times too large."}, "notes": ["The gradients are those of the magnetic state, whose order, uneven filling of the orbitals or slight distortion can give a site a gradient or an asymmetry that the structure's symmetry forbids.", "The remaining notes are on the crystal's structure and ground state.", "r²SCAN can give a metal moments that are too large, or that the real one lacks, and can choose the wrong order."], "caution": "Some of these results are doubtful; see the notes after them.", "structure": {"cell": {"a": 3.776, "c": 18.597}, "sites": [["Mn", "1a", 0, 0, 0], ["Cu", "2g", 0, 0, 0.2013], ["Cu", "2g", 0, 0, 0.402], ["Zn", "1c", 0.5, 0.5, 0], ["Zn", "2e", 0, 0.5, 0.5], ["Zn", "2h", 0.5, 0.5, 0.2033], ["Zn", "2h", 0.5, 0.5, 0.4002], ["Zn", "4i", 0, 0.5, 0.1034], ["Zn", "4i", 0, 0.5, 0.3016]], "relaxed_in": "r²SCAN", "starting_structure": "a calculated one from the Alexandria database"}, "values": {"sites": null}, "ground_state": {"method": "r²SCAN", "program": "dft", "energy_above_hull_meV_per_atom": 33, "magnetic_order": "ferromagnetic"}, "notes_on_the_results": {"notes": ["The gradients are for atoms at rest. Vzz is the tensor's principal value of largest size, in 10²¹ V/m², and η its asymmetry. C_Q is the size of eQVzz/h, for ⁶³Cu, which has spin 3/2 and Q = −220 mb (Stone, IAEA, INDC(NDS)-0833, 2021). A site's number counts its element's sites in the structure's order. None is given as a value, since a gradient at Cu didn't settle.", "The gradient at Cu1 didn't settle, since its Vzz of about +0.22 changes by 0.14 on a coarser mesh of k-points.", "The gradient at Cu2 didn't settle, since its Vzz of about +0.10 changes by 0.13 on a coarser mesh of k-points.", "Vzz at other sites: Mn +1.73, Zn1 +3.70, Zn2 +0.93, Zn3 +0.82, Zn4 +0.81, Zn5 +1.41, Zn6 +0.53.", "At another element's site that isn't called unsure, a coarser mesh of k-points may change the gradient by up to a quarter, or by 0.04 × 10²¹ V/m² where it is small."]}, "run_times": {"this_property": ["r²SCAN single point with electric field gradients, 2 runs (20 atoms, spin-polarised): 88 s (324 k-points) and 2.1 min (864 k-points) on 16 vCPUs (Intel Xeon)."]}}